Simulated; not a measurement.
{"formula": "Ag2GeO3", "space_group": "P2_12_12_1", "property": "point defect", "of": {"defect": "F on O's site", "site": ["O", "4a", 0.1516, 0.9154, 0.959]}, "method": {"name": "r²SCAN supercell at one k-point, searched from several starting structures in PBEsol, relaxed in VASP, given its energies by single points in our DFT code, corrected for its size, and set against HSE06's band edges", "program": "VASP 6.6.1 for the supercells' structures, with our DFT code for their energies, our DFT code for the band edges and the permittivity, and pydefect 0.10.1 for the correction", "known_error": "Twenty donors' levels were 0.15 eV from measured ones on average, but the seven deeper than 0.1 eV were 0.4 off and the worst 1.4; formation energies were 0.5 eV off for Schottky and Frenkel pairs, nearly all in halides, and a like calculation of neutral oxygen vacancies was 0.8 eV off. All those tests but the oxygen vacancies' had VASP's energies for the supercells, and not our DFT code's. The cells weren't relaxed again in our DFT code, which would usually change the energies only slightly."}, "notes": ["Only the nearest neighbours are listed, so longer bonds may be left out.", "The remaining notes are on the crystal's structure and ground state.", "r²SCAN puts Cu's and Ag's filled d levels too high, so such a compound's gap is typically 0.8 to 1.5 eV too narrow, and can close."], "caution": "Some of these results are doubtful; see the notes after them.", "structure": {"cell": {"a": 4.655, "b": 6.985, "c": 10.569}, "sites": [["Ag", "4a", 0.0174, 0.1039, 0.2729], ["Ag", "4a", 0.0905, 0.1292, 0.6245], ["Ge", "4a", 0.019, 0.6319, 0.5646], ["O", "4a", 0.1516, 0.9154, 0.959], ["O", "4a", 0.1945, 0.6436, 0.7107], ["O", "4a", 0.2279, 0.3282, 0.9404]], "relaxed_in": "r²SCAN", "starting_structure": "a calculated one from the Materials Project"}, "values": {"host_band_gap_eV": 1.31, "stable_charges": [1, 0], "transition_levels": [{"charges": "+1/0", "above_valence_band_eV": 1.23, "below_conduction_band_eV": 0.08, "kind": "shallow donor"}], "formation_energy_with_fermi_level_at_valence_band_top_eV": {"+1": 0.11, "0": 1.33}, "formation_energy_with_fermi_level_in_mid_gap_eV": 0.76, "growth_for_these_energies": {"chemical_potentials_from_elements_at_0_K_eV": {"F": -2.42, "O": -0.38}, "in_equilibrium_with": ["the phases into which the crystal would decompose, in its place", "solid GeO₂ from the Materials Project", "solid Ag₂F from the Materials Project", "solid Ag₅GeO₄ from the Materials Project"]}}, "ground_state": {"method": "r²SCAN", "program": "our DFT code", "energy_above_hull_meV_per_atom": 15, "magnetic_order": "none"}, "notes_on_the_results": {"notes": ["Charges from +1 to −1 were calculated, in a supercell of 96 atoms whose images lie 11.6 Å apart. There, at one mean-value k-point, away from Γ, VASP relaxed eleven defect structures with PBEsol, and then, with r²SCAN, the best at each charge that the defect held. A relaxation stops, often at its first step in the second functional, once it is predicted to gain under 4 meV more in the first or 8 meV in the second, and that gain is counted. One that runs out of steps may have up to 50 meV left. The size correction (after Kumagai and Oba) uses a static permittivity of 9.2 to 9.7 by axis, from our DFT code's perturbation theory with r²SCAN. That functional gives this crystal a direct gap of only 0.51 eV, so the permittivity is a rough one, from a coarse k-mesh that avoids the points of high symmetry. Of three sites it is on the one that is lowest at a charge of +1, by 0.30 and 0.68 eV in PBEsol. Its other charges were started only there, and on another site its levels may differ.", "Aligned by the mean electrostatic potential, HSE06's valence-band top lies 0.71 eV below r²SCAN's, and its conduction-band bottom 0.19 eV above r²SCAN's, whose gap is 0.41 eV with the supercell's settings. Unless it is said below, a deep level stays put while those edges move, so its depth changes by that edge's shift.", "The formation energies and levels are from single points in our DFT code with r²SCAN, at the same k-point, on the structures that VASP relaxed: the perfect cell's and the defect's at charges of +1 and −1. The elements' energies are our DFT code's too, as the chemical potentials are. The structures, the spins, the orbitals that decide which states count and the band masses are VASP's. So are r²SCAN's own gap and band edges above.", "The level (+1/0) is shallow: no deeper state of its electron was found by a search that began in PBEsol, and a hydrogen-like model with a calculated band mass of 0.55 free-electron masses binds it by roughly 0.085 eV.", "At a charge of +1, it has 1 Ge at 1.80 Å and 1 Ag at 2.35 Å, where O had 1 Ge at 1.73 Å and 1 Ag at 2.14 Å, and lies 0.3 Å off the site.", "By these energies the crystal can't form from O₂ at 1000 K and 1 bar (−1.10 eV for O), so, of the growths that its competing phases allow, the one that needs the least of that gas is taken, whether or not it is the best. These energies put the crystal 15 meV per atom above its competing phases of other formulas, which is within the functional's error, so it is taken as level with them, which narrows the chemical potentials' range or fixes them.", "At a charge of −1 the extra electrons spread widely from each of the search's usual starting structures that settled in PBEsol, whose conduction band lies too low. So four distorted starting structures were relaxed again at a k-point where that band lies 0.50 eV higher. The lowest structure that kept those electrons localised was relaxed in r²SCAN at the usual k-point, and kept them there too.", "With the Fermi level at the valence-band top, the formation energy is 3.89 eV at a charge of −1. By these runs that charge is never stable, and in a larger cell the defect may not keep it."]}, "run_times": {"this_property": ["Our DFT code, r²SCAN single point, 4 runs: from 24 s (24 atoms, 36 k-points) to 2.5 min (96 atoms, 1 k-point) on 4 vCPUs, summing to 5.2 min.", "Our DFT code, HSE06 single point with band energies (24 atoms, 64 k-points, bands at 1 k-point): 2.7 min on 32 vCPUs (AMD EPYC).", "Our DFT code, r²SCAN single point with band energies (24 atoms, 64 k-points, bands at 4 k-points): 1.7 min on 4 vCPUs (Intel Xeon).", "Our DFT code, r²SCAN DFPT permittivity and Born charges with their ground state (24 atoms, 30 k-points): 5.7 min on 16 vCPUs (AMD EPYC).", "Our DFT code, r²SCAN DFPT Γ-point phonons with their ground state (24 atoms, 30 k-points): 79 min on 16 vCPUs (AMD EPYC).", "pydefect, finite-size charge corrections, 11 runs: 1 to 3 s each on 4 vCPUs (AMD EPYC), summing to 22 s.", "Its runs, timed or not, include those on the perfect crystal, and any on an element, but not those behind its hull of competing phases."]}}